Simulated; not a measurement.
{"formula": "Sr5Al5Bi", "space_group": "P-6m2", "property": "phonon-limited electrical resistivity", "method": {"name": "An attempt at harmonic phonons and their coupling to the electrons by linear response in r²SCAN, without spin–orbit coupling, and then at the Boltzmann equation, whose result our own script scales to the converged plasma energy", "program": "dft"}, "notes": ["The DFT code relaxed the crystal again in r²SCAN, where its volume is the same. Linear response gave its harmonic phonons and their coupling to the electrons, on a mesh that stands for a supercell 12 Å wide. The electrons' smearing of 0.4 eV, with which the phonons were calculated, can hide a weak charge-density wave. For the sums over the Fermi surface, the phonons and their coupling were interpolated onto a much denser mesh.", "Spin–orbit coupling is left out, which may matter with Bi."], "caution": "Some of these results are doubtful; see the notes after them.", "values": {"resistivity_300K_microohm_cm": null}, "structure": {"cell": {"a": 5.848, "c": 10.85}, "sites": [["Sr", "1a", 0, 0, 0], ["Sr", "2h", "1/3", "2/3", 0.3284], ["Sr", "2i", "2/3", "1/3", 0.2109], ["Al", "2g", 0, 0, 0.3085], ["Al", "3k", 0.8266, 0.1734, 0.5], ["Bi", "1c", "1/3", "2/3", 0]], "relaxed_in": "r²SCAN", "starting_structure": "a calculated one, made by putting other elements into a structure from the Materials Project or the Crystallography Open Database and relaxing it with the learned potential PET-OMat"}, "ground_state": {"method": "r²SCAN", "program": "dft", "energy_above_hull_meV_per_atom": 9, "magnetic_order": "none"}, "notes_on_the_results": {"notes": ["No value is given. It is a semimetal or a poor metal, with a plasma energy of 0.8 eV in r²SCAN, whose few carriers depend too much on the functional and the mesh.", "The run's numbers follow all the same. They may be far off.", "By the Boltzmann equation, phonons give a perfect crystal 89.3 μΩ cm at 300 K, as the inverse of its mean conductivity. It is 94.2 in the plane of a and b, and 81.0 along c.", "Carriers, in r²SCAN: a plasma energy of 0.77 eV, 0.06 states per eV per atom at the Fermi level, and a root mean square speed of 0.34 × 10⁶ m/s. The plasma energy is a root mean square over directions. It is 0.710 in the plane of a and b, and 0.867 along c. The density of states is averaged over much less than 0.1 eV, and a mean over that range differs from it.", "Scattering: λ = 0.04, and λ_tr = 0.04 with each collision counted by how much it turns the current. Half of λ_tr comes from phonons under 11.1 meV. The lifetime, by Drude's formula, is 93.4 fs.", "In μΩ cm, the resistivity is 1207 λ_tr over the square of the plasma energy in eV, times 0.96 for how fully 300 K excites the phonons, and times 1.13 for the rest: the current favours the states that scatter least, and the bands change within kT of the Fermi level. With only the temperature and the phonons' excitation changed, as in Ziman's formula, it rises by 0.359% per K at 300 K, and falls to 15.9 μΩ cm at 77 K, where that formula errs high. Half of the resistivity at 77 K comes from phonons under 9.5 meV.", "The mean free path, weighted by the current, is 38.6 nm. A square wire 8 nm wide along c, the best of three directions at right angles, would have 280 μΩ cm, if its walls scatter every electron diffusely. Wires in other directions may differ: in our two tests on cubic metals, they gave up to 7% more in NiAl, and about twice as much in ReO₃.", "By Drude's formula, the resistivity is scaled from the plasma energy on the Fermi surface's mesh to the converged one. The mean free path isn't scaled, and its change with the mesh isn't given. With an eighth of the points on the mesh for the Fermi surface, the resistivity comes out 3% lower, and changes by up to 4% along single directions, and the wire's differs by 1%. The full mesh's density of states is within 3% of the converged one. The phonons' own mesh wasn't refined."], "on_the_method": {"known_error": "In our tests it gave 0.35 to 1.6 times the measured resistivities of 37 compounds, and typically 0.85 times. Those runs had passed the checks that this one failed."}}, "run_times": {"this_property": ["r²SCAN single point, 2 runs (11 atoms): 14 s (48 k-points) and 25 s (405 k-points) on 4 vCPUs (Intel Xeon).", "r²SCAN relaxation (11 atoms, 196 k-points, 2 steps): 9 s on 16 vCPUs (Intel Xeon).", "r²SCAN DFPT electron–phonon coupling with its ground state, Boltzmann resistivity and Eliashberg equations (11 atoms, 6×6×6 k-mesh, 2×2×2 q-mesh, 14×14×14 fine k- and q-mesh): 27 min on 60 vCPUs (Intel Xeon).", "Together these used 27 vCPU-hours."]}}